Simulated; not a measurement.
{"reaction": "SiCl3(dmae) → SiCl3 + dmae", "what": "Loss of dmae from trichloro(2-dimethylaminoethoxy)silane as a radical, in the gas", "ligands": {"dmae": "2-dimethylaminoethoxo"}, "about": "Each species is calculated as one uncharged molecule in vacuum, in its lowest form found, whatever its form in a real solid, liquid or vapour. Molecules are chosen to fill series, and some have never been made.", "series": ["Loss of dmae from MCl3(dmae) as a radical, in the gas", "Loss of X from SiCl3X as a radical, in the gas", "Loss of dmae from Si(dmae)Z3 as a radical, in the gas"], "method": {"program": "The DFT code, in Gaussian basis sets, with all electrons and scalar relativity (X2C).", "structures": "Shapes, conformers and spins were searched with the learned potential OrbMol-v2. The lowest few of each spin were then relaxed in PBE0-D3(BJ), which also gave the harmonic vibrations. That used x2c-TZVPPall on C and H, and the energies' basis on other atoms.", "energies": "Single points on those structures, each with a search for lower electronic states, in x2c-TZVPPall (quadruple zeta from K on) with added diffuse functions, and with no counterpoise correction. Open shells are unrestricted, and so is a singlet where that lowers it. Each species has the spin that is lowest in ωB97M-V, which is the main method. ωB97M(2) is a double hybrid.", "CCSD(T)": "On restricted Hartree–Fock orbitals, in x2c-TZVPPall, plus MP2's change on going to x2c-QZVPPall with added diffuse functions. Hf to Hg instead have cc-pwCVTZ-PP and cc-pwCVQZ-PP, with core potentials. The valence is correlated, with any shells just under it, and the rest is frozen. It isn't extrapolated to a complete basis.", "thermal_terms": "An ideal gas at 1 bar, of rigid rotors with PBE0-D3(BJ)'s unscaled harmonic vibrations. The entropy of modes under about 100 cm⁻¹ is damped by Grimme's formula. Only one conformer counts, so entropies and free energies of floppy molecules are rough. All the methods share these terms, and the spin–orbit shift.", "charges_and_bond_orders": "Intrinsic charges and spin populations come from the DFT code's own form of intrinsic atomic orbitals, and bond orders are Wiberg–Mayer indices in similar orbitals.", "spin_orbit_coupling": "Only degenerate radicals' first-order lowering is counted, from their PBE0 orbitals, or for a free atom from the DFT code's built-in PBE atom."}, "check_against_measurements": "This reaction counts as unchecked, as the check had too few cases like it. On 36 measured main-group bond enthalpies (nearly all to H, halogens or alkyls, and none of them to Ga or In), ωB97M-V is off by a mean of 10 kJ/mol (3.1%), and passes the marks that were set beforehand.", "check_of_the_search": "Of 139 random reactions that were searched again, with 2.5 times the effort and other random starts, 0 of 263 species and 2 of 32 saddles came out over 4 kJ/mol lower. The largest fall in a barrier was 41 kJ/mol (13%). The reaction enthalpies moved by a mean of 0.1 kJ/mol (0.04%). That leaves out 1 whose repeat hadn't ended.", "products_less_reactants": {"enthalpy_at_298_K_kJ_per_mol": {"ωB97M-V": 497.6, "PBE0-D3(BJ)": 454.1, "r²SCAN-D4": 434.6, "ωB97M(2)": 500.1, "CCSD(T)": 505.0}, "agreement": "The 5 values agree on its sign. They span 70 kJ/mol, or 14% of ωB97M-V's.", "its_parts_kJ_per_mol": {"ωB97M-V electronic energy": 511.9, "spin–orbit shift": 0.0, "PBE0-D3(BJ) zero-point energy": -15.8, "heating to 298 K": 1.5}, "PBE0-D3(BJ)_entropy_at_298_K_J_per_mol_K": 203, "ωB97M-V_Gibbs_energy_at_1_bar_kJ_per_mol": {"298 K": 437, "500 K": 394, "700 K": 351}, "D3(BJ)_dispersion's_part_of_PBE0's_value_kJ_per_mol": 20.1}, "the_broken_bond_in_PBE0-D3(BJ)": {"ligand": "dmae", "binds": "by 1 of its 2 possible donor atoms", "distances_Å": {"Si–O": 1.607, "Si–N": 3.162}, "sum_of_those_bonds'_orders": 0.85, "relaxed_force_constant_N_per_m": 510, "ligand's_intrinsic_charge_e": -0.38, "ligand's_Bader_charge_e": -0.78, "electronic_energy_to_part_the_unrelaxed_fragments_kJ_per_mol": 497, "their_relaxation_afterwards_kJ_per_mol": {"the rest": -2, "the ligand": -28}}, "ceilings_on_the_rate": {"method": "A rough ceiling, as no path was searched: the equilibrium constant, times the rate at which the two products would rejoin if every collision of hard spheres 5 Å across did so, and at most kT/h. A barrier to rejoining, a change of spin or the need to line up makes the real rate lower, perhaps by powers of ten. It's the forward rate alone, in the high-pressure limit, so a small molecule at a reactor's pressure can be far slower, and a surface far faster. The rates aren't checked against measurements, and an error of 10 kJ/mol changes one 8-fold at 300 °C. The methods share their entropies, whose error can be tenfold too, and isn't in the spread.", "200 °C": {"log10_of_the_rate_per_s": {"ωB97M-V": -34.4, "PBE0-D3(BJ)": -29.6, "r²SCAN-D4": -27.4, "ωB97M(2)": -34.7, "CCSD(T)": -35.2}, "spread_across_methods_in_powers_of_ten": 7.8, "in_ωB97M-V": {"set_by": "the products' parting", "ΔH_kJ_per_mol": 497, "log10_of_the_prefactor_of_exp(−ΔH/RT)_per_s": 20.4}}, "300 °C": {"log10_of_the_rate_per_s": {"ωB97M-V": -24.8, "PBE0-D3(BJ)": -20.8, "r²SCAN-D4": -19.0, "ωB97M(2)": -25.0, "CCSD(T)": -25.4}, "spread_across_methods_in_powers_of_ten": 6.4, "in_ωB97M-V": {"set_by": "the products' parting", "ΔH_kJ_per_mol": 496, "log10_of_the_prefactor_of_exp(−ΔH/RT)_per_s": 20.4}}, "400 °C": {"log10_of_the_rate_per_s": {"ωB97M-V": -18.0, "PBE0-D3(BJ)": -14.6, "r²SCAN-D4": -13.1, "ωB97M(2)": -18.2, "CCSD(T)": -18.6}, "spread_across_methods_in_powers_of_ten": 5.5, "in_ωB97M-V": {"set_by": "the products' parting", "ΔH_kJ_per_mol": 495, "log10_of_the_prefactor_of_exp(−ΔH/RT)_per_s": 20.4}}}, "species": [{"species": "SiCl3(dmae)", "name": "trichloro(2-dimethylaminoethoxy)silane", "formula": "C4H10Cl3NOSi", "spin": "singlet", "starts_relaxed": {"by the learned potential": 32, "by DFT, until clearly higher": 3}, "in_PBE0-D3(BJ)": {"bonds_to_the_centre": [{"ligand": "Cl", "count": 3, "distances_Å": {"Si–Cl": 2.036}, "bond_order": 0.88, "relaxed_force_constant_N_per_m": 284, "ligand's_intrinsic_charge_e": -0.31}, {"ligand": "dmae", "count": 1, "binds": "by 1 of its 2 possible donor atoms", "distances_Å": {"Si–O": 1.607, "Si–N": 3.162}, "sum_of_those_bonds'_orders": 0.85, "relaxed_force_constant_N_per_m": 510, "ligand's_intrinsic_charge_e": -0.38}], "angles_degrees": {"Cl–Si–Cl": [106, 107, 111], "Cl–Si–O": [105, 113, 115]}, "centre's_charge_e": {"intrinsic": 1.31, "Bader": 3.06}, "dipole_moment_D": 3.63, "highest_filled_level_eV": -6.72, "orbital_gap_eV": 6.37, "zero_point_energy_kJ_per_mol": 397.3, "entropy_at_298_K_J_per_mol_K": 472, "strongest_harmonic_infrared_bands_[cm⁻¹,km/mol]": [[592, 252], [611, 182], [1176, 151], [1192, 177], [2960, 194]], "atoms_Å": "Si 0.000 0.000 0.000; Cl -1.248 0.954 -1.295; Cl -0.565 0.526 1.884; Cl 1.862 0.705 -0.408; O -0.205 -1.565 -0.299; C -0.080 -2.691 0.548; C 1.360 -2.938 0.929; N 1.881 -1.858 1.735; C 3.313 -1.715 1.613; C 1.489 -1.964 3.122; H -0.706 -2.551 1.434; H -0.473 -3.544 -0.008; H 1.945 -2.999 0.008; H 1.439 -3.917 1.432; H 3.861 -2.587 2.009; H 3.586 -1.580 0.566; H 3.640 -0.831 2.163; H 1.938 -2.843 3.614; H 0.406 -2.037 3.213; H 1.802 -1.069 3.661"}}, {"species": "SiCl3", "name": "silicon trichloride", "formula": "Cl3Si", "spin": "doublet", "⟨S²⟩_in_ωB97M-V": 0.752, "starts_relaxed": {"by the learned potential": 16, "by DFT, until clearly higher": 3}, "in_PBE0-D3(BJ)": {"bonds_to_the_centre": [{"ligand": "Cl", "count": 3, "distances_Å": {"Si–Cl": 2.043}, "bond_order": 0.97, "relaxed_force_constant_N_per_m": 277, "ligand's_intrinsic_charge_e": -0.28}], "angles_degrees": {"Cl–Si–Cl": [109]}, "centre's_charge_e": {"intrinsic": 0.83, "Bader": 2.2}, "centre's_intrinsic_spin_population": 0.73, "dipole_moment_D": 0.56, "highest_filled_level_eV": -7.11, "orbital_gap_eV": 3.62, "zero_point_energy_kJ_per_mol": 13.2, "entropy_at_298_K_J_per_mol_K": 320, "strongest_harmonic_infrared_bands_[cm⁻¹,km/mol]": [[162, 2], [237, 5], [470, 19], [586, 336]], "atoms_Å": "Si 0.000 0.000 0.000; Cl 1.492 -1.090 -0.872; Cl 0.584 1.951 0.158; Cl -0.384 -0.747 1.862"}}, {"species": "dmae", "name": "2-dimethylaminoethoxyl radical", "formula": "C4H10NO", "smiles": "CN(C)CC[O]", "spin": "doublet", "⟨S²⟩_in_ωB97M-V": 0.758}], "run_times": ["search over shapes, conformers and spins, with the learned potential OrbMol-v2, 3 runs (4 to 20 atoms): 11 to 135 s each on 4 vCPUs (AMD EPYC).", "PBE0-D3(BJ) relaxations and vibrations, in the DFT code (20 atoms): 473 s on 8 vCPUs (Intel Xeon).", "single points in four functionals, with PBE0's charges and bond orders, in the DFT code (20 atoms): 155 s on 8 vCPUs (AMD EPYC).", "PBE0-D3(BJ) relaxations and vibrations, in the DFT code, 2 runs (4 to 16 atoms): 69 to 90 s each on 4 vCPUs (AMD EPYC).", "single points in four functionals, with PBE0's charges and bond orders, in the DFT code, 2 runs (4 to 16 atoms): 15 to 119 s each on 4 vCPUs (AMD EPYC).", "CCSD(T) in a triple-zeta basis, and MP2 in a quadruple-zeta one, in the DFT code (20 atoms): 584 s on 32 vCPUs (Intel Xeon).", "CCSD(T) in a triple-zeta basis, and MP2 in a quadruple-zeta one, in the DFT code (4 atoms): 19 s on 8 vCPUs (AMD EPYC).", "CCSD(T) in a triple-zeta basis, and MP2 in a quadruple-zeta one, in the DFT code (16 atoms): 837 s on 16 vCPUs (AMD EPYC).", "PBE0-D3(BJ) single points of the two unrelaxed fragments, in the DFT code (16 atoms): 14 s on 8 vCPUs (AMD EPYC)."]}